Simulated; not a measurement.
{"title": "Electromigration barriers: the Sc vacancy on reconstructed Al3Sc(210)", "crystal": {"formula": "Al3Sc", "structure": "L12", "space group": "Pm-3m (221)", "r²SCAN conventional cell's edges in Å, and its angles": [4.087, 4.087, 4.087, 90.0, 90.0, 90.0]}, "face": "A bare cut that is reconstructed in two of its own cells, with periods of 10.0 and 8.2 Å, at 66° and 0° to [001]. That is the lowest such form that was found, 0.08 J/m² under the relaxed ideal cut in r²SCAN, without spin. The learned potentials PET-MAD and PET-OMat, and our earlier runs of defects on this face, proposed such forms, and DFT relaxed the likely ones. A wider reconstruction, or another cut or composition, may be lower still. It has Al outermost. The face was chosen before that search, among relaxed ideal cuts. Of this plane's 2 cuts this was the lowest in r²SCAN, at the exact composition. Those cuts are all between whole layers. A face with only part of its top layer wasn't among them, and can be lower.", "method": "Plane-wave PAW DFT, in a periodic slab of 132 atoms, 9.8 Å thick, with its lowest layers held, about 15 Å of vacuum and a dipole correction, at the perfect crystal's lattice at 0 K, with no spin–orbit coupling or zero-point energy. The learned potential PET-MAD proposed the starting structures, and gives none of the values. Structures and vibrations are r²SCAN's, without spin, with 0.25 eV of Gaussian smearing and k-points about 0.21 Å⁻¹ apart. Energies are single points on an interpolated mesh that is twice as fine, extrapolated from 0.15 eV of smearing to none, each with a search for lower electronic and magnetic states at 0.34 Å⁻¹. PBEsol and RPBE take those structures, scaled to their own volumes of the crystal. The smooth cutoff's middle is 360 eV in r²SCAN and 360 eV in the others. The vibrations of form 3, form 2, form 4, form 5, the saddle of hop 13 and the saddle of hop 14 were run separately, in 61 minutes on an H100, and aren't among its listed runs.", "lab_check": "This method missed its lab check. The main method differed from 11 measured barriers of a metal's own adatom, on faces of Al, Cu, Ir, Rh and W, by 22% on average (9 too high), and gave no value for 1 more. Our limit for passing is 20%. Vacancies, formation energies and compounds' faces are unchecked.", "our_tests": "In r²SCAN, on pure metals, larger slabs moved 47 defects' easiest barriers on average by 5% of their mean size (0.29 eV at most, and 8 by over 10%), their formation energies by 10% (0.22 eV, and 22), and 39 activation energies by 4% (0.28 eV, and 7). Denser k-points moved barriers and activation energies by under 1% on average, and δD's prefactor by up to twofold. Compounds' faces weren't tested so. A search can miss a lower form or route. ", "about": "As this defect travels it carries 1 Sc atom the other way. A migration barrier is the highest saddle of the lowest route found on which the defect advances without end, over the lowest form that has the same atoms, which needn't lie on that route. How much it carries depends on its number too, so the activation energy adds its formation energy, with atoms taken from or given to the bulk. That is an effective energy at 300 °C, with the chemical potentials that the bulk's single defects set at the exact composition. δD is its number per area in equilibrium, with its vibrations' entropy, times its diffusion coefficient and an atom's volume, on a terrace with no steps or thermal expansion. Neither δD nor the activation energy is given where it forms for under 0.15 eV in this slab, since a face with so cheap a defect wouldn't stay in this form. Rates are from classical harmonic transition-state theory, with the forms in equilibrium with each other, and are poor for barriers under about 0.15 eV. All methods use r²SCAN's vibrations of all the free atoms, in which any mode under 0.7 THz counts as that, but for a saddle's unstable one. Diffusion is that of a walk on the listed hops. A hop with no prefactor of its own takes that of r²SCAN's limiting one, and a form with no vibrations of its own takes the entropy of r²SCAN's lowest. The walk's count of parallel paths can be threefold off. The temperatures stand for a working chip, an accelerated test and the hottest step in making its wiring, at zero pressure. The current's force isn't calculated here. Lengths are in Å, volumes in Å³, charges in e and moments in μB. Bader charges are rough, and are left out where the program found their basins unstable.", "search": {"about": "The potential tried hops of near atoms of either element into an empty site, and of two in a chain where one alone fell back. The defect had to stay within about 5 Å across, with at most three further misplaced atoms or empty sites, and no deeper than 1.6 Å, not counting any rise of the reconstruction. That width left out its displaced neighbours. It sought no saddle over 7 eV. r²SCAN screened the likely hops by single points, and refined the lowest routes by climbing-image elastic bands.", "on the potential": {"forms": 75, "elastic bands": 780}, "in r²SCAN": {"single points": 78, "relaxations": 26, "elastic bands": 27}}, "effective formation energy of its lowest form, eV": {"r²SCAN": 0.87, "PBEsol": 0.83, "RPBE": 0.75, "spread": "0.13 eV, or 15% of their mean size"}, "supercell": [[12.2599, 9.138, 0.0], [-12.2599, 9.138, 0.0], [0.0, 0.0, 24.0]], "top layers of the clean face, in r²SCAN": {"Al": {}, "Sc": {}}, "forms, with energies over each method's lowest": [{"form": 1, "energy, eV": {"r²SCAN": 0.0, "PBEsol": 0.0, "RPBE": 0.0}, "in r²SCAN": {"parts": [{"part": "Sc vacancy", "site's depth under the top": 1.5, "neighbours": {"Al": "1 at 2.41, 1 at 2.58, 1 at 2.75, 1 at 2.80, 1 at 2.82, 2 at 2.87, 1 at 2.92, 1 at 2.95"}, "neighbours in the perfect cell": {"Al": "1 at 2.85, 1 at 2.86, 2 at 2.89, 2 at 2.94, 1 at 2.95, 1 at 2.98, 1 at 3.00"}}], "other atoms far off any site, with that distance": [["Al", 1.0]], "structure": {"elements, in order": "Al36Sc12Al66Sc17", "positions": [[0.0, 2.7414, 6.5], [-8.1733, 11.8794, 6.5], [2.0433, 7.3104, 6.5], [6.13, 7.3104, 6.5], [-10.2166, 10.0518, 7.4138], [-6.13, 10.0518, 7.4138], [0.0, 8.2242, 8.3276], [4.0866, 8.2242, 8.3276], [2.0433, 3.6552, 8.3276], [-6.13, 12.7932, 8.3276], [2.0433, 6.3966, 9.2414], [6.13, 6.3966, 9.2414], [4.0867, 11.8794, 6.5], [8.1733, 11.8794, 6.5], [-6.13, 7.3104, 6.5], [-2.0433, 7.3104, 6.5], [6.13, 10.0518, 7.4138], [10.2166, 10.0518, 7.4138], [-8.1733, 8.2242, 8.3276], [-4.0867, 8.2242, 8.3276], [6.13, 12.7932, 8.3276], [-2.0433, 3.6552, 8.3276], [-6.13, 6.3966, 9.2414], [-2.0433, 6.3966, 9.2414], [-4.0866, 11.8794, 6.5], [0.0, 11.8794, 6.5], [-2.0433, 16.4484, 6.5], [2.0433, 16.4484, 6.5], [-2.0433, 10.0518, 7.4138], [2.0433, 10.0518, 7.4138], [8.1733, 8.2242, 8.3276], [0.0, 17.3622, 8.3276], [-2.0433, 12.7932, 8.3276], [2.0433, 12.7932, 8.3276], [-2.0433, 15.5346, 9.2414], [2.0433, 15.5346, 9.2414], [0.0, 5.4828, 7.4138], [4.0866, 5.4828, 7.4138], [0.0, 1.8276, 9.2414], [-8.1733, 10.9656, 9.2414], [4.0867, 14.6208, 7.4138], [-4.0867, 5.4828, 7.4138], [4.0867, 10.9656, 9.2414], [8.1733, 10.9656, 9.2414], [-4.0866, 14.6208, 7.4138], [0.0, 14.6208, 7.4138], [-4.0866, 10.9656, 9.2414], [0.0, 10.9656, 9.2414], [0.0037, 4.5722, 10.1714], [4.0807, 4.5732, 10.1709], [-10.2192, 9.1224, 10.1694], [-6.1306, 9.1184, 10.1572], [2.045, 2.7324, 11.0803], [-6.1267, 11.9083, 11.0309], [0.0164, 0.8852, 12.0641], [-8.1961, 10.0336, 12.0052], [2.0453, 5.5153, 12.1278], [6.1289, 5.4833, 12.0575], [2.044, 8.2222, 12.9279], [6.0842, 8.1951, 13.0661], [-0.0464, 6.3799, 14.0301], [4.1366, 6.3612, 14.0394], [2.0283, 1.7697, 13.9151], [-6.1333, 10.9883, 13.6218], [1.9753, 4.565, 14.878], [3.8395, 2.8995, 15.6577], [-1.895, 0.9137, 16.2386], [-0.0452, 2.5996, 15.5131], [2.0419, 7.227, 15.542], [-6.1245, 13.5424, 14.7957], [4.092, 13.7146, 10.169], [-4.0883, 4.5732, 10.1714], [6.1275, 9.118, 10.1578], [10.2184, 9.118, 10.1538], [6.1249, 11.8806, 11.0718], [-2.044, 2.7403, 11.0567], [4.1033, 10.0405, 12.0026], [8.1592, 10.0406, 11.9947], [-6.1372, 5.5192, 12.1109], [-2.0497, 5.4817, 12.0651], [-6.1343, 8.2164, 12.9271], [-2.0467, 8.1936, 13.1094], [-8.2391, 6.3726, 14.0416], [-4.0542, 6.3889, 14.0079], [6.1222, 10.9897, 13.9627], [-2.0271, 1.8308, 13.7142], [-6.0771, 4.6006, 14.8589], [8.3254, 11.8692, 15.6014], [1.9946, 11.051, 16.2824], [4.2654, 12.088, 15.6607], [-6.1284, 7.2297, 15.5448], [-2.0245, 4.45, 14.7391], [-4.0813, 13.715, 10.1748], [-0.0033, 13.7137, 10.1766], [-2.0419, 9.1153, 10.1627], [2.0426, 9.1168, 10.1615], [-2.0424, 11.8873, 11.073], [2.0397, 11.9064, 11.0329], [-4.0687, 10.0365, 12.0003], [-0.0156, 10.0295, 11.9984], [-2.0303, 14.6712, 12.1074], [2.0409, 14.6368, 12.0757], [10.2704, 8.2768, 12.9539], [-10.2375, 8.2252, 13.1327], [8.1155, 6.3679, 14.0386], [0.0381, 15.5586, 14.0066], [-2.0455, 10.9153, 13.8647], [2.0463, 10.9968, 13.6318], [-2.0095, 13.8682, 14.8642], [-0.3345, 12.0154, 15.6822], [-6.0956, 11.0816, 16.2673], [-3.7559, 12.0449, 15.6807], [-2.025, 16.5348, 15.5069], [2.009, 13.5699, 14.7914], [-0.0242, 7.2805, 11.145], [4.1033, 7.2818, 11.1361], [0.0207, 3.6718, 12.8623], [4.0667, 3.6658, 12.859], [-8.0301, 9.2368, 14.8396], [-8.1958, 7.2857, 11.1288], [-4.0663, 7.2873, 11.1364], [4.0991, 12.8136, 12.8572], [-4.111, 3.6631, 12.8706], [3.9545, 9.2423, 14.835], [8.1589, 9.161, 14.754], [8.1481, 7.2908, 11.146], [0.0279, 16.4296, 11.1324], [-4.05, 12.8121, 12.8813], [-0.0301, 12.7948, 12.8738], [-4.2166, 9.2414, 14.8296], [0.1252, 9.2362, 14.8247]]}}}, {"form": 2, "energy, eV": {"r²SCAN": 0.02, "PBEsol": 0.14, "RPBE": 0.0}, "in r²SCAN": {"parts": [{"part": "Sc vacancy", "site's depth under the top": 1.5}], "other atoms far off any site, with that distance": [["Al", 0.94], ["Al", 0.93], ["Al", 0.86], ["Al", 0.66]], "its vibrations' entropy over form 1's, in k": -0.4, "its share of these defects at 300 °C": 0.22}}, {"form": 3, "energy, eV": {"r²SCAN": 0.05, "PBEsol": 0.06, "RPBE": 0.04}, "in r²SCAN": {"parts": [{"part": "Sc vacancy", "site's depth under the top": 1.5}], "other atoms far off any site, with that distance": [["Al", 1.01], ["Al", 0.92], ["Al", 0.61]], "its vibrations' entropy over form 1's, in k": -0.4, "its share of these defects at 300 °C": 0.14}}, {"form": 4, "energy, eV": {"r²SCAN": 0.08, "PBEsol": 0.14, "RPBE": 0.07}, "in r²SCAN": {"parts": [{"part": "Sc vacancy", "site's depth under the top": 1.5}], "other atoms far off any site, with that distance": [["Al", 1.17], ["Al", 1.01], ["Al", 0.8]], "its vibrations' entropy over form 1's, in k": 0.0, "its share of these defects at 300 °C": 0.1}}, {"form": 5, "energy, eV": {"r²SCAN": 0.14, "PBEsol": 0.28, "RPBE": 0.09}, "in r²SCAN": {"parts": [{"part": "Sc vacancy", "site's depth under the top": 1.5}], "other atoms far off any site, with that distance": [["Al", 1.14], ["Al", 0.95], ["Al", 0.71]], "its vibrations' entropy over form 1's, in k": -0.4, "its share of these defects at 300 °C": 0.02}}, {"form": 6, "energy, eV": {"r²SCAN": 0.25, "PBEsol": 0.28, "RPBE": 0.18}, "in r²SCAN": {"parts": [{"part": "Al vacancy", "site's depth under the top": 0.7}, {"part": "Al on Sc's site", "site's depth under the top": 1.5}], "the parts' distances from each other, from an antisite's lattice site": [2.85], "other atoms far off any site, with that distance": [["Al", 1.27], ["Al", 1.06], ["Al", 0.81], ["Al", 0.61]]}}, {"form": 7, "energy, eV": {"r²SCAN": 0.38, "PBEsol": 0.63, "RPBE": 0.36}, "in r²SCAN": {"parts": [{"part": "Al vacancy", "site's depth under the top": 0.6}, {"part": "Sc vacancy", "site's depth under the top": 1.5}, {"part": "Al adatom", "height over the top": -0.32, "straight beneath": "no atom", "neighbours": {"Al": "1 at 2.52, 1 at 2.60, 2 at 2.72", "Sc": "1 at 3.00"}}], "dumbbell": "Al and Al share Al's site, 2.72 Å apart.", "the parts' distances from each other": [4.9, 5.7, 1.73], "other atoms far off any site, with that distance": [["Al", 1.47], ["Al", 1.3], ["Al", 0.95], ["Al", 0.71]]}}, {"form": 8, "energy, eV": {"r²SCAN": 0.41, "PBEsol": 0.41, "RPBE": 0.31}, "in r²SCAN": {"parts": [{"part": "Al vacancy", "site's depth under the top": 0.0}, {"part": "Al on Sc's site", "site's depth under the top": 1.5}], "the parts' distances from each other, from an antisite's lattice site": [3.0], "other atoms far off any site, with that distance": [["Al", 1.07], ["Al", 1.01], ["Al", 0.71], ["Al", 0.69]]}}, {"form": 9, "energy, eV": {"r²SCAN": 0.45, "PBEsol": 0.53, "RPBE": 0.35}, "in r²SCAN": {"parts": [{"part": "Al vacancy", "site's depth under the top": 0.6}, {"part": "Al on Sc's site", "site's depth under the top": 1.5}], "the parts' distances from each other, from an antisite's lattice site": [2.94], "other atoms far off any site, with that distance": [["Al", 0.84], ["Al", 0.61]]}}, {"form": 10, "energy, eV": {"r²SCAN": 0.48, "PBEsol": 0.6, "RPBE": 0.39}, "in r²SCAN": {"parts": [{"part": "Al vacancy", "site's depth under the top": 0.6}, {"part": "Al on Sc's site", "site's depth under the top": 1.5}], "the parts' distances from each other, from an antisite's lattice site": [4.9], "other atoms far off any site, with that distance": [["Al", 1.2], ["Al", 1.02], ["Al", 0.71]]}}, {"form": 11, "energy, eV": {"r²SCAN": 0.49, "PBEsol": 0.46, "RPBE": 0.36}, "in r²SCAN": {"parts": [{"part": "Al vacancy", "site's depth under the top": 0.7}, {"part": "Al on Sc's site", "site's depth under the top": 1.5}], "the parts' distances from each other, from an antisite's lattice site": [2.85], "other atoms far off any site, with that distance": [["Al", 0.75], ["Al", 0.73]]}}, {"form": 12, "energy, eV": {"r²SCAN": 1.44, "PBEsol": 1.28, "RPBE": 1.27}, "in r²SCAN": {"parts": [{"part": "Al vacancy", "site's depth under the top": 0.0}, {"part": "Al on Sc's site", "site's depth under the top": 1.5}, {"part": "Al on Sc's site", "site's depth under the top": 1.5}, {"part": "Sc on Al's site", "site's depth under the top": 0.7}], "the parts' distances from each other, from an antisite's lattice site": [3.0, 3.0, 3.83, 3.85, 2.85, 2.85], "other atoms far off any site, with that distance": [["Sc", 0.75]]}}, {"form": 13, "energy, eV": {"r²SCAN": 1.5, "PBEsol": 1.5, "RPBE": 1.31}, "in r²SCAN": {"parts": [{"part": "Sc vacancy", "site's depth under the top": 1.5}, {"part": "Al on Sc's site", "site's depth under the top": 1.5}, {"part": "Sc on Al's site", "site's depth under the top": 0.0}], "the parts' distances from each other, from an antisite's lattice site": [3.85, 3.0, 3.0], "other atoms far off any site, with that distance": [["Sc", 0.99], ["Al", 0.66]]}}, {"form": 14, "energy, eV": {"r²SCAN": 1.51, "PBEsol": 1.57, "RPBE": 1.32}, "in r²SCAN": {"parts": [{"part": "Sc vacancy", "site's depth under the top": 1.5}, {"part": "Al on Sc's site", "site's depth under the top": 1.5}, {"part": "Sc on Al's site", "site's depth under the top": 0.0}], "the parts' distances from each other, from an antisite's lattice site": [3.85, 3.0, 3.0], "other atoms far off any site, with that distance": [["Al", 0.81], ["Sc", 0.79]]}}, {"form": 15, "energy, eV": {"r²SCAN": 1.59, "PBEsol": 1.61, "RPBE": 1.43}, "in r²SCAN": {"parts": [{"part": "Al vacancy", "site's depth under the top": 0.0}, {"part": "Al on Sc's site", "site's depth under the top": 1.5}, {"part": "Al on Sc's site", "site's depth under the top": 1.5}, {"part": "Sc on Al's site", "site's depth under the top": 0.7}], "the parts' distances from each other, from an antisite's lattice site": [3.0, 3.0, 3.83, 3.85, 2.85, 2.85], "other atoms far off any site, with that distance": [["Al", 1.86], ["Al", 1.57], ["Al", 1.18], ["Al", 0.93], ["Sc", 0.85], ["Al", 0.73], ["Al", 0.65]]}}, {"form": 16, "energy, eV": {"r²SCAN": 1.66, "PBEsol": 1.51, "RPBE": 1.41}, "in r²SCAN": {"parts": [{"part": "Al vacancy", "site's depth under the top": 0.7}, {"part": "Al on Sc's site", "site's depth under the top": 1.5}, {"part": "Al on Sc's site", "site's depth under the top": 1.5}, {"part": "Sc on Al's site", "site's depth under the top": 0.0}], "the parts' distances from each other, from an antisite's lattice site": [2.85, 2.85, 3.83, 3.85, 3.0, 3.0]}}], "hops, with energies likewise": [{"hop": 1, "from form": 2, "to form": 1, "moves": ["Al goes 0.87 Å, from off the sites to Al's site", "Al goes 0.86 Å, from off the sites to Al's site", "Al goes 0.62 Å"], "saddle, eV": {"r²SCAN": 0.03, "PBEsol": 0.12, "RPBE": 0.0}}, {"hop": 2, "from form": 1, "to form": 4, "moves": ["Al goes 1.26 Å, from Al's site to off the sites"], "saddle, eV": {"r²SCAN": 0.1, "PBEsol": 0.12, "RPBE": 0.07}}, {"hop": 3, "from form": 8, "to form": 1, "moves": ["Al goes 2.2 Å, from Sc's site to off the sites", "Al goes 1.17 Å, from off the sites to Al's site"], "saddle, eV": {"r²SCAN": 0.41, "PBEsol": 0.42, "RPBE": 0.3}}, {"hop": 4, "from form": 11, "to form": 6, "moves": ["Al goes 1.41 Å, from Al's site to off the sites", "Al goes 1.16 Å, from Al's site to off the sites", "Al goes 1.08 Å"], "saddle, eV": {"r²SCAN": 0.49, "PBEsol": 0.46, "RPBE": 0.34}}, {"hop": 5, "from form": 10, "to form": 7, "moves": ["Al goes 1.68 Å, from Sc's site to off the sites"], "saddle, eV": {"r²SCAN": 0.5, "PBEsol": 0.6, "RPBE": 0.39}}, {"hop": 6, "from form": 9, "to form": 1, "moves": ["Al goes 2.08 Å, from Al's site to Al's site", "Al goes 2.06 Å, from Sc's site to off the sites"], "saddle, eV": {"r²SCAN": 0.63, "PBEsol": 0.56, "RPBE": 0.51}}, {"hop": 7, "from form": 1, "to form": 11, "moves": ["Al goes 2.83 Å, from Al's site to Sc's site", "Al goes 1.37 Å, from off the sites to Al's site", "Al goes 1.03 Å"], "saddle, eV": {"r²SCAN": 0.73, "PBEsol": 0.64, "RPBE": 0.58}}, {"hop": 8, "from form": 8, "to form": 9, "moves": ["Al goes 2.08 Å, from Al's site to Al's site"], "saddle, eV": {"r²SCAN": 0.68, "PBEsol": 0.71, "RPBE": 0.55}}, {"hop": 9, "from form": 4, "to form": 9, "moves": ["Al goes 2.07 Å, from off the sites to Sc's site", "Al goes 2.07 Å, from Al's site to Al's site"], "saddle, eV": {"r²SCAN": 0.72, "PBEsol": 0.68, "RPBE": 0.59}}, {"hop": 10, "from form": 9, "to form": 7, "moves": ["Al goes 4.15 Å, from Al's site to Al's site", "Al goes 1.41 Å, from Sc's site to off the sites", "Al goes 1.23 Å, from Al's site to off the sites", "Al goes 1.05 Å, from Al's site to off the sites"], "saddle, eV": {"r²SCAN": 1.18, "PBEsol": 1.42, "RPBE": 1.03}}, {"hop": 11, "from form": 14, "to form": 8, "moves": ["Sc goes 2.49 Å, from Al's site to Sc's site"], "saddle, eV": {"r²SCAN": 1.53, "PBEsol": 1.57, "RPBE": 1.36}, "note": "To within 0.15 Å, its saddle is also that of hop 12, and they share its rate in the diffusion."}, {"hop": 12, "from form": 13, "to form": 1, "moves": ["Sc goes 2.84 Å, from off the sites to Sc's site", "Al goes 2.58 Å, from Sc's site to off the sites"], "saddle, eV": {"r²SCAN": 1.53, "PBEsol": 1.57, "RPBE": 1.36}, "note": "To within 0.15 Å, its saddle is also that of hop 11, and they share its rate in the diffusion."}, {"hop": 13, "from form": 1, "to form": 1, "moves": ["Sc goes 4.37 Å, from Sc's site to Sc's site", "Al goes 1.05 Å, from Al's site to off the sites", "Al goes 1.05 Å, from off the sites to Al's site"], "saddle, eV": {"r²SCAN": 1.68, "PBEsol": 1.55, "RPBE": 1.57}, "r²SCAN Vineyard prefactor from form 1, THz": 610.0}, {"hop": 14, "from form": 12, "to form": 15, "moves": ["Al goes 2.06 Å, from Al's site to off the sites", "Al goes 1.25 Å, from Al's site to off the sites", "Al goes 1.25 Å, from Al's site to off the sites", "Al goes 1.19 Å, from Al's site to off the sites"], "saddle, eV": {"r²SCAN": 1.71, "PBEsol": 1.58, "RPBE": 1.48}, "r²SCAN Vineyard prefactor from form 1, THz": 410.0}, {"hop": 15, "from form": 6, "to form": 15, "moves": ["Al goes 2.96 Å, from off the sites to Sc's site", "Sc goes 2.55 Å, from Sc's site to off the sites", "Al goes 0.91 Å, from Al's site to off the sites", "Al goes 1.01 Å, from Al's site to off the sites"], "saddle, eV": {"r²SCAN": 1.76, "PBEsol": 1.84, "RPBE": 1.59}, "r²SCAN Vineyard prefactor from form 1, THz": 47.0}, {"hop": 16, "from form": 14, "to form": 16, "moves": ["Al goes 3.05 Å, from Al's site to Sc's site", "Al swings aside and back", "Sc swings aside and back"], "saddle, eV": {"r²SCAN": 1.96, "PBEsol": 1.9, "RPBE": 1.68}, "r²SCAN Vineyard prefactor from form 1, THz": 910.0, "note": "To within 0.15 Å, its saddle is also that of hop 17, and they share its rate in the diffusion."}, {"hop": 17, "from form": 13, "to form": 16, "moves": ["Al goes 3.14 Å, from Al's site to Sc's site", "Al swings aside and back", "Sc goes 0.61 Å, from off the sites to Al's site"], "saddle, eV": {"r²SCAN": 1.96, "PBEsol": 1.9, "RPBE": 1.68}, "r²SCAN Vineyard prefactor from form 1, THz": 910.0, "note": "To within 0.15 Å, its saddle is also that of hop 16, and they share its rate in the diffusion."}], "directions": {"along [001]": {"the hops in one period of r²SCAN's route, each in some orientation and sense": [15, 14, 14, 15, 4, 7, 13, 7, 4], "limiting hop": {"r²SCAN": 15, "PBEsol": 15, "RPBE": 15}, "migration barrier, eV": {"r²SCAN": 1.76, "PBEsol": 1.84, "RPBE": 1.59, "spread": "0.25 eV, or 15% of their mean size"}, "activation energy, with its formation, eV": {"r²SCAN": 2.63, "PBEsol": 2.67, "RPBE": 2.33, "spread": "0.33 eV, or 13% of their mean size"}, "rates": {"r²SCAN unstable mode, i THz": 1.8, "r²SCAN Vineyard prefactor from form 1, in the fixed cell, THz": 47.0, "prefactor in a method with another limiting hop or lowest form, from r²SCAN's vibrations of those, as used, THz": {"RPBE": 70.0}, "log10 of the passages over one such saddle each way, per second, over the number of defects in the lowest form": {"100 °C": {"r²SCAN": -10.1, "PBEsol": -11.1, "RPBE": -7.6, "spread": 3.5}, "300 °C": {"r²SCAN": -1.8, "PBEsol": -2.5, "RPBE": -0.1, "spread": 2.4}, "400 °C": {"r²SCAN": 0.5, "PBEsol": -0.1, "RPBE": 2.0, "spread": 2.1}}}, "log10 of the defect's own diffusion coefficient at 300 °C, in cm²/s": {"r²SCAN": -16.8, "PBEsol": -16.6, "RPBE": -14.8}, "log10 of δD, in cm³/s": {"100 °C": {"r²SCAN": -44.3, "PBEsol": -44.1, "RPBE": -39.9, "spread": 4.4}, "300 °C": {"r²SCAN": -31.8, "PBEsol": -31.3, "RPBE": -28.6, "spread": 3.2}, "400 °C": {"r²SCAN": -28.2, "PBEsol": -27.7, "RPBE": -25.5, "spread": 2.7}}, "limiting saddle, in r²SCAN": {"moving atoms": [{"element": "Al", "off the straight line": 0.39, "neighbours": {"Al": "1 at 2.60, 1 at 2.62, 1 at 2.72, 1 at 3.31", "Sc": "1 at 3.00, 1 at 3.16"}}, {"element": "Sc", "off the straight line": 0.03, "neighbours": {"Al": "1 at 2.77, 1 at 2.87, 1 at 3.00, 1 at 3.04, 1 at 3.12, 1 at 3.16, 1 at 3.20"}}, {"element": "Al", "off the straight line": 0.02, "neighbours": {"Al": "1 at 2.63, 1 at 2.65, 1 at 2.66, 1 at 2.69", "Sc": "1 at 3.00, 1 at 3.05"}}, {"element": "Al", "off the straight line": 0.03, "neighbours": {"Al": "1 at 2.63, 1 at 2.71, 1 at 2.77, 1 at 2.79", "Sc": "1 at 2.78, 1 at 2.89"}}], "structure": {"elements, in order": "Al36Sc12Al66Sc17", "positions": [[0.0, 2.7414, 6.5], [-8.1733, 11.8794, 6.5], [2.0433, 7.3104, 6.5], [6.13, 7.3104, 6.5], [-10.2166, 10.0518, 7.4138], [-6.13, 10.0518, 7.4138], [0.0, 8.2242, 8.3276], [4.0866, 8.2242, 8.3276], [2.0433, 3.6552, 8.3276], [-6.13, 12.7932, 8.3276], [2.0433, 6.3966, 9.2414], [6.13, 6.3966, 9.2414], [4.0867, 11.8794, 6.5], [8.1733, 11.8794, 6.5], [-6.13, 7.3104, 6.5], [-2.0433, 7.3104, 6.5], [6.13, 10.0518, 7.4138], [10.2166, 10.0518, 7.4138], [-8.1733, 8.2242, 8.3276], [-4.0867, 8.2242, 8.3276], [6.13, 12.7932, 8.3276], [-2.0433, 3.6552, 8.3276], [-6.13, 6.3966, 9.2414], [-2.0433, 6.3966, 9.2414], [-4.0866, 11.8794, 6.5], [0.0, 11.8794, 6.5], [-2.0433, 16.4484, 6.5], [2.0433, 16.4484, 6.5], [-2.0433, 10.0518, 7.4138], [2.0433, 10.0518, 7.4138], [8.1733, 8.2242, 8.3276], [0.0, 17.3622, 8.3276], [-2.0433, 12.7932, 8.3276], [2.0433, 12.7932, 8.3276], [-2.0433, 15.5346, 9.2414], [2.0433, 15.5346, 9.2414], [0.0, 5.4828, 7.4138], [4.0866, 5.4828, 7.4138], [0.0, 1.8276, 9.2414], [-8.1733, 10.9656, 9.2414], [4.0867, 14.6208, 7.4138], [-4.0867, 5.4828, 7.4138], [4.0867, 10.9656, 9.2414], [8.1733, 10.9656, 9.2414], [-4.0866, 14.6208, 7.4138], [0.0, 14.6208, 7.4138], [-4.0866, 10.9656, 9.2414], [0.0, 10.9656, 9.2414], [-0.0045, 4.5677, 10.1616], [4.0891, 4.5754, 10.1641], [-10.2099, 9.1353, 10.1408], [-6.1285, 9.1155, 10.1293], [2.0513, 2.7559, 11.0577], [-6.1067, 11.903, 11.0726], [0.0254, 0.9144, 11.9745], [-8.1863, 10.0682, 11.9766], [2.0594, 5.5213, 12.1038], [6.1621, 5.4895, 12.0609], [2.0417, 8.2401, 12.9739], [6.159, 8.1743, 13.1031], [0.0076, 6.3586, 14.0433], [4.1074, 6.4305, 14.0088], [2.0361, 1.9515, 13.8812], [-6.1473, 11.022, 13.7879], [2.0776, 4.6087, 14.8727], [4.1715, 2.8051, 15.5963], [-4.0659, 1.4968, 15.3342], [0.0648, 2.8438, 15.6466], [2.0379, 7.2695, 15.5887], [-6.1437, 13.7654, 14.7338], [4.0942, 13.7122, 10.2036], [-4.0933, 4.5579, 10.2183], [6.1261, 9.1371, 10.1914], [10.2185, 9.1229, 10.1445], [6.1257, 11.9023, 11.0835], [-2.0659, 2.7047, 11.1112], [4.0371, 10.0457, 11.9899], [8.196, 10.0056, 12.0885], [-6.1297, 5.5306, 12.1498], [-2.054, 5.4358, 12.0556], [-6.1207, 8.277, 12.9529], [-2.0202, 8.0786, 13.097], [-8.1843, 6.4484, 13.9775], [-4.0451, 6.3835, 14.1292], [6.0926, 10.7959, 13.6148], [-1.9212, 1.74, 13.8822], [-6.1961, 4.842, 14.9167], [5.9032, 11.6603, 16.0751], [0.6984, 12.0166, 15.8473], [3.3627, 12.0462, 15.8083], [-6.1326, 7.4656, 15.5687], [-2.0189, 4.415, 14.7877], [-4.0804, 13.7004, 10.1962], [-0.003, 13.7038, 10.2064], [-2.0423, 9.1194, 10.1848], [2.04, 9.1142, 10.1393], [-2.0333, 11.9335, 11.0372], [2.0301, 11.9049, 11.0868], [-4.1246, 10.0349, 11.9855], [0.0593, 10.0313, 11.9766], [-2.0515, 14.7004, 12.0791], [2.028, 14.6326, 12.0094], [10.2464, 8.2673, 12.8497], [-10.2513, 8.206, 12.9522], [8.1528, 6.4839, 13.9376], [-0.0804, 15.8112, 14.0419], [-2.0067, 10.754, 13.4815], [2.0121, 11.0077, 13.722], [-2.0875, 14.2618, 14.9473], [-1.9202, 11.7435, 15.8487], [-6.2747, 10.102, 16.415], [-4.5392, 11.9976, 15.8593], [0.2414, 18.4781, 14.7474], [1.9877, 14.0187, 14.691], [-0.0088, 7.2629, 11.1391], [4.0951, 7.2855, 11.1238], [0.0264, 3.6886, 12.8338], [4.0885, 3.6949, 12.8723], [-8.2859, 9.2128, 14.7115], [-8.1767, 7.3119, 11.1233], [-4.0733, 7.2743, 11.1565], [4.0986, 12.8249, 12.9776], [-4.1239, 3.639, 13.0108], [4.0083, 9.2861, 14.8515], [9.9846, 8.2462, 15.6027], [8.1485, 7.2945, 11.0842], [0.0246, 16.4352, 11.0674], [-3.9951, 12.7921, 12.9791], [-0.0951, 12.8544, 13.0243], [-4.01, 9.3148, 14.7949], [0.0296, 9.2729, 14.8401]]}}}, "across [001]": "The search found no route that advances without end."}, "for reference, copper's vacancy on (111), calculated alike": {"migration barrier, eV": {"r²SCAN": 0.74, "PBEsol": 0.75, "RPBE": 0.63}, "activation energy, with its formation, eV": {"r²SCAN": 1.61, "PBEsol": 1.68, "RPBE": 1.35}}, "doubts": ["No wider cell was run, for its cost.", "Some of these results are doubtful; see the notes after them."], "notes_on_the_results": {"doubts": ["Its lowest form, or one on its route, disturbs atoms half a cell apart, and so feels its own image. A larger cell could change its energies by more than in our tests. ", "In r²SCAN the Al adatom on (210) forms for under 0.15 eV, so in equilibrium this face wouldn't stay in this form."]}, "run_times": ["r²SCAN relaxation of the crystal, and its stresses in each functional, in the DFT code (4 atoms): 18 s on 16 vCPUs (AMD EPYC).", "r²SCAN relaxation of the clean face in the DFT code (44 atoms): 12 s on 16 vCPUs (AMD EPYC).", "r²SCAN relaxation, 27 runs (131 to 132 atoms): 10 to 21 s each on one H100.", "r²SCAN single point, with a search for lower electronic states, in the DFT code, 34 runs (131 to 132 atoms): 21 to 41 s each on one H100.", "PBEsol single point, with a search for lower electronic states, in the DFT code, 34 runs (131 to 132 atoms): 15 to 34 s each on one H100.", "RPBE single point, with a search for lower electronic states, in the DFT code, 34 runs (131 to 132 atoms): 15 to 36 s each on one H100.", "r²SCAN vibrations in the DFT code (132 atoms): 125 s on one H100.", "search for forms and paths on a learned potential (131 atoms): 5,585 s on 16 vCPUs (AMD EPYC).", "r²SCAN single points on proposed structures in the DFT code, 13 runs (131 atoms): 14 to 35 s each on one H100.", "r²SCAN climbing-image elastic band in the DFT code, 27 runs (131 atoms): 20 to 64 s each on one H100.", "r²SCAN vibrations, for some of the atoms, in the DFT code, 24 runs (131 atoms): 87 to 129 s each on one H100.", "search for forms and paths on a learned potential (131 atoms): 2,315 s on 32 vCPUs (Intel Xeon 6975P-C)."]}